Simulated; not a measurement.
{"subject": "A step of wet etching: the Ge–H bond of Ge(SiH₃)₃–H, attacked in water by H₂O₂ with F⁻, as an oxidant, with 3 further water molecules", "context": "The cluster is a free molecule that stands for one site of SiGe, with no lattice to hold it. The etchant is met in buffered HF with H₂O₂. Clusters and etchants are crossed systematically, so this needn't be a workable etch, and one step's rate isn't a film's etch rate.", "cluster_smiles": "[SiH3][Ge:1]([SiH3])([SiH3])[H:2]", "etchant_smiles": "[OH:3][OH:4].[F-]", "numbered_atoms": "1 is the centre, 2 leaves it, and 3 or an atom like it attacks, and parts from 4. Protons on N, O, S and halogens are free to move, so the names are of the starting forms.", "total_charge": -1, "method": {"search": "A learned potential (OrbMol-v2), with a correction for the solvent that we fitted to DFT, searched at random for the complexes, intermediates and saddles, with protons passing directly or by way of the other molecules. It kept only paths on which the named etchant breaks the named bond, though a water may bind the centre too, and which leave the cluster's other bonds whole. So an attack by another of the molecules, on another bond or on a capping group may be faster. Most of that search ran on a quicker network that we taught to copy the potential, which then refined the lowest. All structures are closed shells, so no path by way of radicals, or of the solid's own electrons and holes, was searched.", "structures_and_vibrations": "B3LYP-D4 in PySCF, in a C-PCM continuum of water with SMD's radii (but at least 2 Å for metals), then converged the lowest candidates, followed each saddle downhill to both its ends by relaxations in short steps, and gave the vibrations, by differences of its forces. Its basis is def2-SVP on H to F, and def2-TZVP on heavier atoms without the main groups' f functions, with diffuse functions on N, chalcogens and halogens. Every structure, vibration and energy here is from DFT or beyond. ", "energies": "Final energies are single points by PySCF, in the def2-TZVPD basis with density fitting, in SMD's continuum of water at 25 °C, with SMD18's radii for Br and I and at least 2 Å for each metal. Elements past Kr have def2's scalar-relativistic core potentials, and there is no other relativity, no spin–orbit coupling and no counterpoise correction. The second continuum is C-PCM, with 1.2 times the van der Waals radii (1.32 Å for H, and at least 2.4 Å for metals) and no surface tensions. The values in a vacuum are on the same structures. There most ions with two or more negative charges don't bind their last electrons, which only the basis holds in. CCSD(T) is a composite estimate of its basis limit in a vacuum, with ωB97M-V's solvation energy added: Hartree–Fock in quadruple zeta, MP2's correlation extrapolated from triple and quadruple zeta (both by PySCF), and Psi4's DLPNO-CCSD(T) less its local MP2 in triple zeta, with its normal cut-offs, but for a tight one on pairs and looser ones on triples. The bases are jun-cc-pV(n+d)Z for H, B to F and Al to Cl, cc-pwCVnZ for the d block, and aug-cc-pwCVnZ less its highest diffuse shell for the heavier p block, with core potentials from Cu on. The d block's outer cores and the heavier p block's d shells are correlated, and other cores are frozen. On 14 small reactions of ours, the local approximation was 0.014 eV (0.6% of their mean size) from canonical CCSD(T) on average, and at most 0.04 eV (3%), and bound every complex a little too weakly.", "charges_and_bond_orders": "Charges, Wiberg's bond orders (both in intrinsic atomic orbitals) and frontier levels are ωB97M-V's in SMD. Atoms are numbered by their lines in that point's own structure, and angles are in degrees.", "free_energies": "A free energy adds to each method's energy the zero-point and thermal terms of a rigid rotor and harmonic oscillator, with Grimme's free-rotor entropy for soft modes, at 1 mol/L. Each state is the lowest arrangement that was found for it, with no symmetry number or entropy of conformers, so values are for one bond. Changes of conformer and of hydrogen bonds, the moves of protons away from an intermediate's centre or within the reactants' and products' complexes, and a metal's uptake of water are all taken to be fast.", "barriers_and_rates": "The barrier is the largest rise in free energy along the path, from the separate reactants, their complex, or any intermediate that is reached before that rise's top. B3LYP-D4, with estimated thermal terms, judges which minima off the path are so reached. But where such a minimum seemed deep enough to raise the barrier, and its way in lay within about 30 kJ/mol of that top, ωB97M-V at 25 °C settles it for all methods. Every method's barrier is along the path that is lowest by ωB97M-V, which needn't be its own lowest. Rates are Eyring's, with no tunnelling or recrossing. The continuum is that of pure water at 25 °C at every temperature, which is a rough stand-in for a hot or concentrated bath, and its own entropy is counted in the energy. Bringing molecules together costs a gas's entropy here, so a barrier from the separate reactants probably grows too fast with temperature, by roughly 15 kJ/mol in 100 K, and these rates give no reliable activation energy."}, "known_errors": "These calculations missed their check against measurements, in every method. On 31 measured rates of molecules in water, ωB97M-V's barriers are 13 kJ/mol (17%) off on average, which is over a hundredfold in rate. It orders 49 of 53 clearly different pairs of molecules' rates rightly, but its differences are about as far off as the measured ones are large. Against 19 etch rates of Si, Ge and their compounds, each taken as one site's barrier, it's 27 kJ/mol (30%) off, and orders only 16 of 21 clear pairs rightly, so it doesn't predict selectivities. Its 22 activation energies are 30 kJ/mol (51%) too low on average. No molecule tested an oxidation, fluoride's attack on Si, or any bond of Si or Ge but Si–O, and nothing tested HfO₂, ZrO₂, a low-k film or any III–V compound but AlN. For bonds of Ge, ωB97M-V rightly makes SiGe slower than Si in TMAH, but with a barrier 40 kJ/mol (46%) too high. That of Ge in H₂O₂ is 57 (83%) too high, which wrongly makes it slower than Si there, though it really etches far faster. In our oxidations by peroxides, ωB97M-V is on average 14 kJ/mol (about 12% of the barrier) above CCSD(T) at 100 highest saddles whose O–O is over 1.7 Å, by up to 49, but on average level with it at 292 shorter ones. So a barrier with a long O–O is probably too high, and its choice between two mechanisms with unlike O–O lengths is unreliable. The products' complex is the lowest oxidised form that was found, which may lie further steps beyond the last saddle. In our own tests, three new searches in place of the one, with an earlier and less thorough way of following them up, moved 102 barriers by 4 kJ/mol (6%) on average, 13 of them by over 10, and by at most 26. Converging and vibrating the structures again in a triple-zeta basis on every atom moved 21 smaller cases' barriers by 1.2 kJ/mol (1.4%) on average, and by at most 4. The forces leave out the grid's response. Adding it, on a finer grid, moved 34 structures' free energies by 0.3 kJ/mol on average (0.4% of a typical barrier), and by at most 3.", "separate_reactants": {"about": "The zero of every level is the cluster alone at 1 mol/L, and the etchant together with its waters at 1 mol/L, each in the continuum. That leaves out the coming together of F⁻ and H₂O₂ from a dilute bath, whose free energy is −6 kJ/mol by ωB97M-V at 1 mol/L, from three waters round each. The etchant's waters are arranged as in a further search, for forms with fewer hydrogen bonds, whose softer vibrations lower the free energy. ", "cluster": {"centre": "Ge2", "centre's_charge": -0.13, "centre's_neighbours": [{"atoms": "Ge2–H8", "group": "H, which leaves", "length_ang": 1.547, "bond_order": 0.97, "charge": -0.05}, {"atoms": "Ge2–Si1", "group": "SiH₃", "length_ang": 2.391, "bond_order": 0.99, "charge": 0.45, "angle_from_the_leaving_atom": 108}, {"atoms": "Ge2–Si3", "group": "SiH₃", "length_ang": 2.391, "bond_order": 0.99, "charge": 0.45, "angle_from_the_leaving_atom": 109}, {"atoms": "Ge2–Si4", "group": "SiH₃", "length_ang": 2.391, "bond_order": 0.99, "charge": 0.45, "angle_from_the_leaving_atom": 108}], "highest_filled_eV": -9.609, "lowest_empty_eV": 1.008}, "etchant_with_its_waters": {"molecules": "H₂O₂ + F⁻ + 3 H₂O", "highest_filled_eV": -10.671, "imaginary_modes_counted_as_real_per_cm": ["10i"]}}, "mechanism": "oxidation in one step", "lowest_path_found": [{"point": "the reactants' complex", "molecules": "GeSi₃H₁₀ + H₂O₂ + F⁻ + 3 H₂O", "free_energy_at_25_C_kJ_per_mol": {"ωB97M-V": 37.4, "PBE0-D3(BJ)": 35.2, "r²SCAN-D4": 33.5, "LC-ωPBE-D3(BJ)": 38.3, "ωB97M-V in C-PCM": 41.0}, "energy_without_thermal_terms_by_ωB97M-V_kJ_per_mol": -31.6, "centre": "Ge2", "centre's_charge": -0.13, "centre's_neighbours": [{"atoms": "Ge2–H5", "group": "H, which leaves", "length_ang": 1.54, "bond_order": 0.96, "charge": -0.05}, {"atoms": "Ge2–Si1", "group": "SiH₃", "length_ang": 2.391, "bond_order": 0.99, "charge": 0.44, "angle_from_the_leaving_atom": 109}, {"atoms": "Ge2–Si3", "group": "SiH₃", "length_ang": 2.39, "bond_order": 0.99, "charge": 0.44, "angle_from_the_leaving_atom": 109}, {"atoms": "Ge2–Si4", "group": "SiH₃", "length_ang": 2.39, "bond_order": 0.99, "charge": 0.44, "angle_from_the_leaving_atom": 109}], "imaginary_modes_counted_as_real_per_cm": ["8i"]}, {"point": "saddle 1", "what": "Between the two ends of its descents, Ge2–O7 forms, H5–O7 forms, Ge2–H5 breaks, O6–O7 breaks and H22 moves from O7 to F8.", "unstable_mode_per_cm": "834i", "that_mode_mostly_changes": ["H5–O7", "Ge2–H5"], "free_energy_at_25_C_kJ_per_mol": {"ωB97M-V": 173.4, "PBE0-D3(BJ)": 140.1, "r²SCAN-D4": 98.5, "LC-ωPBE-D3(BJ)": 200.9, "ωB97M-V in C-PCM": 173.6}, "energy_without_thermal_terms_by_ωB97M-V_kJ_per_mol": 111.3, "centre": "Ge2", "centre's_charge": -0.08, "centre's_neighbours": [{"atoms": "Ge2–H5", "group": "H, which leaves", "length_ang": 1.67, "bond_order": 0.61, "charge": 0.07}, {"atoms": "Ge2–Si1", "group": "SiH₃", "length_ang": 2.391, "bond_order": 0.98, "charge": 0.47, "angle_from_the_leaving_atom": 109}, {"atoms": "Ge2–Si3", "group": "SiH₃", "length_ang": 2.395, "bond_order": 0.98, "charge": 0.47, "angle_from_the_leaving_atom": 103}, {"atoms": "Ge2–Si4", "group": "SiH₃", "length_ang": 2.392, "bond_order": 0.98, "charge": 0.46, "angle_from_the_leaving_atom": 103}, {"atoms": "Ge2–O7", "group": "OH(O)", "length_ang": 2.938, "bond_order": 0.13, "charge": -0.48, "hydrogen_bonds_accepted": 0, "angle_from_the_leaving_atom": 9}], "other_changing_bonds": [{"atoms": "H5–O7", "length_ang": 1.314, "bond_order": 0.32}, {"atoms": "O6–O7", "length_ang": 1.78, "bond_order": 0.63}, {"atoms": "O7–H22", "length_ang": 1.029, "bond_order": 0.65}], "other_imaginary_modes_counted_as_real_per_cm": ["3i"]}, {"point": "the products' complex", "molecules": "GeSi₃H₁₀O + F⁻ + 4 H₂O", "free_energy_at_25_C_kJ_per_mol": {"ωB97M-V": -306.1, "PBE0-D3(BJ)": -305.9, "r²SCAN-D4": -309.1, "LC-ωPBE-D3(BJ)": -304.8, "ωB97M-V in C-PCM": -302.1}, "energy_without_thermal_terms_by_ωB97M-V_kJ_per_mol": -387.7, "centre": "Ge2", "centre's_charge": 0.3, "centre's_neighbours": [{"atoms": "Ge2–H5", "group": "H(O), which leaves", "length_ang": 2.948, "bond_order": 0, "charge": 0.38}, {"atoms": "Ge2–Si1", "group": "SiH₃", "length_ang": 2.403, "bond_order": 0.96, "charge": 0.42}, {"atoms": "Ge2–Si3", "group": "SiH₃", "length_ang": 2.396, "bond_order": 0.97, "charge": 0.44}, {"atoms": "Ge2–Si4", "group": "SiH₃", "length_ang": 2.403, "bond_order": 0.96, "charge": 0.42}, {"atoms": "Ge2–O7", "group": "OH", "length_ang": 1.85, "bond_order": 0.72, "charge": -0.82, "hydrogen_bonds_accepted": 1}]}], "barrier": {"at_25_C_kJ_per_mol": {"ωB97M-V": 173.4, "PBE0-D3(BJ)": 140.1, "r²SCAN-D4": 98.5, "LC-ωPBE-D3(BJ)": 200.9, "ωB97M-V in C-PCM": 173.6}, "range_over_the_methods_kJ_per_mol": 102.4, "that_range_as_percent_of_ωB97M-V's_barrier": 59, "by_ωB97M-V_it_runs": "from the separate reactants to saddle 1", "its_parts_by_ωB97M-V_kJ_per_mol": {"energy_in_a_vacuum": 104.0, "the_continuum": 7.2, "zero_point_energy": 0.4, "thermal_enthalpy": -3.9, "minus_T_times_entropy": 65.7}, "the_same_rise_by_the_structures'_B3LYP-D4_kJ_per_mol": 128.3}, "rates": [{"celsius": 25, "barrier_by_ωB97M-V_kJ_per_mol": 173.4, "log10_of_the_rate_per_second_with_1_mol_per_L_of_etchant_with_its_parts_together": {"ωB97M-V": -17.6, "PBE0-D3(BJ)": -11.8, "r²SCAN-D4": -4.5, "LC-ωPBE-D3(BJ)": -22.4, "ωB97M-V in C-PCM": -17.6}}, {"celsius": 80, "barrier_by_ωB97M-V_kJ_per_mol": 185.1, "log10_of_the_rate_per_second_with_1_mol_per_L_of_etchant_with_its_parts_together": {"ωB97M-V": -14.5, "PBE0-D3(BJ)": -9.6, "r²SCAN-D4": -3.4, "LC-ωPBE-D3(BJ)": -18.6, "ωB97M-V in C-PCM": -14.5}}], "net_reaction": {"about": "That bond's reaction with the neutral reagent, between separate molecules in the continuum with no explicit water, each at 1 mol/L but for water, which is pure. The path's own products may differ from these, as by taking up water. Against eight measured equilibria, ωB97M-V's net reactions are 28 kJ/mol (109%) too favourable for the four in which HF replaces a borate's OH, and 6 (47%) off on average for the rest.", "smiles": "OO + [SiH3][GeH]([SiH3])[SiH3] >> O + [OH][Ge]([SiH3])([SiH3])[SiH3]", "free_energy_at_25_C_kJ_per_mol": {"ωB97M-V": -340.3, "PBE0-D3(BJ)": -335.9, "r²SCAN-D4": -337.1, "LC-ωPBE-D3(BJ)": -340.2, "CCSD(T)": -348.8, "ωB97M-V in C-PCM": -334.3}, "energy_without_thermal_terms_by_ωB97M-V_kJ_per_mol": -356.9}, "starts_in_the_search": 8120, "doubts": ["Some of these results are doubtful; see the notes after them."], "series": ["Ge–H, with H or SiH₃ on the centre, in which what changes is the number of SiH₃ groups on the centre", "Ge–H, with OH or SiH₃ on the centre, in which what changes is the number of SiH₃ groups on the centre", "Ge–H, with F or SiH₃ on the centre, in which what changes is the number of SiH₃ groups on the centre", "Ge–H, with SiH₃ or GeH₃ on the centre, in which what changes is the number of GeH₃ groups on the centre", "M–H with three M′H₃ groups, in which what changes is the elements M and M′", "Ge(SiH₃)₃–H with each etchant"], "structures_ang": {"the separate cluster": ["Si 1.517 1.681 0.146", "Ge -0.335 0.299 -0.470", "Si 0.434 -1.801 -1.315", "Si -1.781 -0.033 1.405", "H 1.044 3.000 0.644", "H 2.298 1.022 1.225", "H 2.415 1.908 -1.017", "H -1.134 1.016 -1.584", "H 1.203 -2.516 -0.263", "H -0.711 -2.656 -1.726", "H 1.320 -1.600 -2.492", "H -2.950 -0.870 1.029", "H -2.279 1.270 1.921", "H -1.041 -0.719 2.496"], "the reactants' complex": ["Si 2.210 0.703 -2.737", "Ge 0.284 0.399 -1.352", "Si -1.232 -1.130 -2.390", "Si -0.780 2.503 -0.963", "H 0.738 -0.194 -0.005", "O -0.643 1.343 2.473", "O -0.334 0.601 3.676", "F 1.096 -1.300 2.795", "O 3.190 -0.343 1.566", "O -0.713 -2.430 1.344", "O -2.472 -0.362 1.458", "H 2.878 -0.598 -3.007", "H 1.809 1.302 -4.037", "H 3.192 1.609 -2.085", "H -1.566 -0.657 -3.759", "H -0.629 -2.485 -2.493", "H -2.493 -1.231 -1.609", "H -1.115 3.134 -2.267", "H -2.036 2.334 -0.190", "H 0.122 3.420 -0.218", "H 0.016 -2.039 1.911", "H 0.264 -0.142 3.338", "H 2.385 -0.711 2.024", "H 2.849 0.001 0.728", "H -1.015 -3.216 1.821", "H -1.890 -1.160 1.361", "H -1.362 0.788 2.060", "H -2.752 -0.138 0.558"], "saddle 1": ["Si -0.198 2.184 1.767", "Ge -0.957 -0.075 1.563", "Si -3.213 -0.399 2.297", "Si 0.583 -1.684 2.435", "H -1.035 -0.464 -0.060", "O -0.328 -0.843 -3.044", "O -0.684 -0.563 -1.322", "F 0.760 1.492 -1.202", "O 2.950 0.241 -0.668", "O 2.228 -1.790 -2.495", "O 0.261 1.808 -3.780", "H -0.895 3.070 0.806", "H 1.272 2.276 1.606", "H -0.543 2.632 3.146", "H -3.636 -1.799 2.040", "H -4.120 0.527 1.572", "H -3.303 -0.123 3.755", "H 0.136 -3.058 2.095", "H 1.931 -1.450 1.855", "H 0.666 -1.552 3.914", "H -1.039 -1.492 -3.181", "H -0.096 0.281 -1.294", "H 2.112 0.765 -0.827", "H 2.866 -0.097 0.236", "H 2.528 -1.121 -1.840", "H 1.311 -1.509 -2.721", "H -0.073 0.890 -3.829", "H 0.514 1.853 -2.824"], "the products' complex": ["Si -0.925 2.438 1.060", "Ge -0.577 0.062 0.991", "Si -2.606 -1.194 1.197", "Si 1.156 -0.673 2.484", "H -1.122 0.344 -1.892", "O -1.645 0.847 -2.569", "O -0.036 -0.359 -0.728", "F 2.133 0.835 -1.320", "O 3.368 -1.429 -0.747", "O 0.895 -2.918 -0.849", "O 0.660 2.587 -2.635", "H -1.409 2.817 2.413", "H -1.941 2.837 0.052", "H 0.346 3.154 0.782", "H -2.324 -2.643 1.029", "H -3.572 -0.765 0.152", "H -3.204 -0.966 2.537", "H 0.728 -0.410 3.883", "H 1.395 -2.129 2.316", "H 2.416 0.064 2.217", "H -2.365 1.256 -2.065", "H 0.825 0.119 -0.956", "H 2.955 -0.554 -0.964", "H 2.608 -2.046 -0.752", "H 0.474 -2.021 -0.816", "H 0.694 -3.313 0.013", "H -0.185 2.097 -2.685", "H 1.259 1.964 -2.148"]}, "notes_on_the_results": {"doubts": ["The structures' own method gives a barrier 45 kJ/mol lower, so ωB97M-V's own saddle may lie elsewhere."]}, "run_times": ["search by a learned potential (OrbMol-v2) plus a model of solvation (28 atoms): 1,312 s on 32 vCPUs (AMD EPYC).", "convergence of saddles, with the descents to their ends, by B3LYP-D4 in C-PCM water, in PySCF (28 atoms): 1,672 s on 8 vCPUs (Intel Xeon).", "relaxation of the lowest candidates by B3LYP-D4 in C-PCM water, in PySCF, 2 runs (28 atoms): 442 to 515 s each on 8 vCPUs (AMD EPYC, Intel Xeon).", "vibrations by B3LYP-D4 in C-PCM water, in PySCF, 3 runs (28 atoms): 537 to 922 s each on 32 vCPUs (AMD EPYC, Intel Xeon).", "search by a learned potential (OrbMol-v2) plus a model of solvation, 3 runs (14 to 15 atoms): 23 to 355 s each on 16 vCPUs (AMD EPYC).", "relaxation of the lowest candidates by B3LYP-D4 in C-PCM water, in PySCF, 5 runs (3 to 15 atoms): 17 to 152 s each on 4 vCPUs (AMD EPYC).", "vibrations by B3LYP-D4 in C-PCM water, in PySCF, 2 runs (14 to 15 atoms): 105 to 193 s each on 16 vCPUs (AMD EPYC).", "vibrations by B3LYP-D4 in C-PCM water, in PySCF, 3 runs (3 to 14 atoms): 7 to 247 s each on 4 vCPUs (AMD EPYC).", "search by a learned potential (OrbMol-v2) plus a model of solvation, 2 runs (3 to 4 atoms): 10 to 60 s each on 4 vCPUs (AMD EPYC).", "def2-TZVPD single points in PySCF, in four functionals in SMD water, and in ωB97M-V also in C-PCM and a vacuum, 8 runs (3 to 28 atoms): 18 to 1,268 s each on 4 vCPUs (AMD EPYC)."]}